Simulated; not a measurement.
{"formula": "BaAgAs", "space_group": "P6_3/mmc", "property": "point defect", "of": {"defect": "O on As's site"}, "method": {"name": "HSE06 supercell at one k-point, with the atoms held where r²SCAN+rVV10 left them after a search in PBEsol, and corrected for its size", "program": "VASP 6.6.1, with our DFT code for the band gap and the permittivities, and pydefect 0.10.1 for the correction"}, "caution": "Some of these results are doubtful; see the notes after them.", "values": {"host_band_gap_eV": 0.69, "stable_charges": [1, 0, -1], "transition_levels": [{"charges": "+1/0", "above_valence_band_eV": 0.34, "below_conduction_band_eV": 0.35}, {"charges": "0/-1", "above_valence_band_eV": 0.55, "below_conduction_band_eV": 0.14}]}, "structure": {"cell": {"a": 4.607, "c": 8.91}, "sites": [["Ba", "2a", 0, 0, 0], ["Ag", "2c", "1/3", "2/3", 0.25], ["As", "2d", "1/3", "2/3", 0.75]], "relaxed_in": "r²SCAN+rVV10", "starting_structure": "a measured one from the Crystallography Open Database"}, "ground_state": {"method": "r²SCAN+rVV10", "program": "our DFT code", "energy_above_hull_meV_per_atom": 0, "magnetic_order": "none"}, "notes_on_the_results": {"notes": ["Charges from +1 to −1 were calculated, in a supercell of 48 atoms whose images lie 12.0 Å apart. There, at one mean-value k-point, away from Γ, VASP relaxed 14 defect structures with PBEsol, and then, with r²SCAN+rVV10, the best at each charge that the defect held. A relaxation stops, often at its first step in the second functional, once it is predicted to gain under 4 meV more in the first or 8 meV in the second, and that gain is counted. One that runs out of steps may have up to 50 meV left. The size correction (after Kumagai and Oba) uses a static permittivity of 20 to 22 by axis, from our DFT code's perturbation theory with r²SCAN. That functional gives this crystal a direct gap of only 0.41 eV, so the permittivity is a rough one, from a coarse k-mesh that avoids the points of high symmetry.", "VASP then ran HSE06 on three of the defect's structures and on the perfect cell, with the atoms held. Those are the states that were stable in r²SCAN or might become so, and the hybrid hasn't tested any other charge. The valence-band top is the perfect cell's highest level, moved by r²SCAN's step from its k-point to the true top, and the gap of 0.7 eV is HSE06's by our DFT code.", "As the Fermi level rises through the gap, the defect's charge goes from +1 to 0, then −1. (+1/0) lies 0.34 eV above the valence-band top and 0.35 eV below the conduction-band bottom. (0/−1) lies 0.55 eV above the valence-band top and 0.14 eV below the conduction-band bottom.", "Counting from the valence-band top, the study from r²SCAN+rVV10's energies, in the same gap, has (+1/0) at 0.28 eV; (0/−1) at 0.45 eV.", "At a charge of +1, it has 3 Ba at 2.54 Å and 1 Ag at 3.07 Å, where As had 3 Ag at 2.66 Å and 6 Ba at 3.47 Å (of which 3 Ba are now 4.53 Å away and 3 Ag are now 3.33 to 3.36 Å away), and lies 1.4 Å off the site. At a charge of 0, with one unpaired electron and 59% of the atoms' spin on one O, two Ag and three Ba, it has 3 Ba at 2.48 Å and 1 Ag at 2.49 Å, where As had 3 Ag at 2.66 Å and 6 Ba at 3.47 Å (of which 3 Ba are now 4.91 to 4.97 Å away and 3 Ag are now 3.50 to 3.53 Å away), and lies 1.9 Å off the site. At a charge of −1, it has 1 Ag at 2.36 Å and 3 Ba at 2.46 Å, where As had 3 Ag at 2.66 Å and 6 Ba at 3.47 Å (of which 3 Ba are now 5.08 to 5.13 Å away and 3 Ag are now 3.50 to 3.54 Å away), and lies 2.1 Å off the site.", "At a charge of −1 it has moved so far that it is really an interstitial beside a vacancy. Only the nearest neighbours are listed, so longer bonds may be left out.", "The charge 0 is stable by only 0.11 eV, which is within this method's error, so it may not be stable at all.", "The remaining notes are on the crystal's structure and ground state.", "In r²SCAN+rVV10, a gap as narrow as this crystal's is often half the real one, or less."], "on_the_method": {"known_error": "Twenty donors' levels were 0.13 eV from measured ones on average, but the eight deeper than 0.1 eV were 0.3 off and the worst 1.2."}}, "run_times": {"this_property": ["Our DFT code, r²SCAN single point, 2 runs (6 atoms): 6 s (75 k-points) and 8 s (320 k-points) on 4 vCPUs (AMD EPYC).", "Our DFT code, r²SCAN single point with band energies, 2 runs (6 atoms, 196 k-points): 8 s (bands at 3 k-points) and 19 s (bands at 76 k-points) on 4 vCPUs (AMD EPYC).", "Our DFT code, HSE06 single point (6 atoms, 108 k-points): 23 s on 16 vCPUs (Intel Xeon).", "Our DFT code, r²SCAN single point with band energies (6 atoms, 196 k-points, bands at 4 k-points): 10 s on 4 vCPUs (Intel Xeon).", "Our DFT code, r²SCAN DFPT permittivity and Born charges with their ground state (6 atoms, 75 k-points): 5.0 min on 4 vCPUs (Intel Xeon).", "Our DFT code, r²SCAN DFPT Γ-point phonons with their ground state (6 atoms, 75 k-points): 16 min on 4 vCPUs (Intel Xeon).", "pydefect, finite-size charge corrections, 15 runs: 2 to 3 s each on 4 vCPUs, summing to 36 s.", "Its runs, timed or not, include those on the perfect crystal, and the semilocal search for the defect's structures."]}}